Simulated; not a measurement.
{"title": "A matched pair for the selective deposition of Mo: Mo(NMe₂)₄, with no inhibitor, on oxidised Ru and on SiO₂", "precursor": "Mo(NMe₂)₄ [tetrakis(dimethylamido)molybdenum]", "co-reactant": "H₂ [hydrogen]", "series": ["Selective deposition: Mo(NMe₂)₄ [tetrakis(dimethylamido)molybdenum], with no inhibitor, on two surfaces. The first is each member in turn, and the second is amorphous SiO₂ with 4.1 OH per nm²", "Selective deposition: each precursor, with no inhibitor, on two surfaces. The first is a disordered RuO₂ layer on Ru(0001), with 3.8 OH per nm² (a model of ruthenium's native oxide), and the second is amorphous SiO₂ with 4.1 OH per nm²"], "method": "Plane-wave PAW DFT, on periodic slabs. Learned potentials quenched any glass and proposed the poses and paths, and r²SCAN+rVV10 refined the lowest, so it gives the structures, bond lengths and charges. The other functionals' energies are single points on those structures, with hybrids only where the slab has a gap. A lower pose or path may exist, and only a few sorts of first reaction were searched.", "known_errors": "Such calculations failed our test of whether they predict a measured selectivity. A kinetic rule, which we fixed beforehand, turned their energies into a call of growth on one surface, on the other, or with no selectivity. It was right for 22 of 50 published cases (44%), where always saying “no selectivity” is right for 25. Of the 25 selective cases it got 6 and had 3 backwards, and it called 9 of the other 25 selective. Where all the functionals agreed it was right for 19 of 38. On 24 further cases it got 11, as does that same guess. This tests the slabs, the energies and that rule together, and says nothing of any one energy's accuracy. The simpler comparisons of rates that are given here weren't tested themselves, and neither they nor the methods' agreement should be read as a forecast of whether or where a film grows. Each surface is one small, ideal patch, which is taken to stay as it is. A rate is that of the most reactive site that was found, however scarce, so a face with few such sites can seem as reactive as one with many. Steps, grain boundaries, dirt, later reactions, the precursor's decomposition in the gas and the growth of nuclei are left out, so a ratio of first steps' rates isn't a film's selectivity. This method's transition states missed our check against measurements: r²SCAN+rVV10 put 18 of 19, mostly of small molecules on silicon and metals, lower against the gas than experiments do, and was off by 0.38 eV on average (76% of their mean size, or 3.7 decades in a rate at 250 °C), and rev-vdW-DF2 by 0.30 eV (59%). A second check judged r²SCAN+rVV10's mean errors by pass marks that we fixed beforehand. Its measurements are mostly of small molecules, and its desorptions mostly of weakly bound ones, near 200 K. The 55 free-energy barriers to desorption from metals were 22% off, mostly too high, which passes, but is no better than guessing one value for all (rev-vdW-DF2 was 30% off, mostly too low, and misses). Without Au and Ag r²SCAN+rVV10's error is 32%, which would miss. The 31 on bare oxides and graphite were 18% off, which passes (rev-vdW-DF2 was 29% off, and misses). The 20 prefactors of desorption were 1.5 decades off, mostly too high, which only just passes, but is no better than guessing one value for all. The 16 free-energy barriers to a first reaction on metals were 26% off, mostly too low, which misses (rev-vdW-DF2 was 26% off, mostly too low, and misses). The 14 free-energy barriers to a layer's decomposition on metals were 51% off, mostly too high, which misses, and is no better than guessing one value for all (rev-vdW-DF2 was 50% off, and misses). The worst was four times too high, in a perfect layer that left its fragments no free site, and 3 more layers gave no value. The 10 chances that a precursor reacts at a collision were 4.2 decades off, too high in 8, which misses, and is no better than guessing one value for all (rev-vdW-DF2 was 4.0 decades off, too high in 8, and misses). About half of those references are our estimates from the dose that saturates a face, whereas the calculation is for its best site. The 12 chances that H₂ or CH₄ reacts at a collision with a metal were 1.6 decades off, too high in 12, which passes (rev-vdW-DF2 was 1.0 decades off, too high in 10, and passes). The 43 full layers' densities were 27% off, which misses. On metals the outcome was right for 42 of 43 molecules that react on heating, and 18 of 27 that leave whole, which misses. Another 5 of its slowest cases hadn't ended. No rate was checked for a precursor of Mo, Ru or Hf, on a native oxide, or for any precursor on a layer. The SiO₂ slab isn't in its lowest form. The values here count from the slab as it was prepared, unless they say otherwise.", "definitions": "Energies are electronic ones, in eV, with no zero-point term. A binding energy, a top and a reaction energy count from the surface and the molecule apart, and are negative where they lie lower. A reaction's top is its highest saddle, or what stands in for one, and its products may lie higher still. Its barrier is that top above the whole molecule's bound state, as it's given. No barrier was searched between that state and the gas or a path's start, so the desorption barrier is taken as the binding's size. A reaction's values are those of the site where its path was followed, and its product may lie lower at another. A table of the fastest reaction's rates takes each method's own fastest at each temperature. A star marks what is bound to the surface, and ·H a molecule or ligand that has taken up a hydrogen.", "rates": {"about": "Rates are by transition-state theory, from each named method's energies on r²SCAN+rVV10's structures, with a value for each temperature. The spread is the range of the methods' logarithms. rev-vdW-DF2 and optB88-vdW are close kin, so their agreement shows little. Gases are ideal, with their translation, rigid rotation, symmetry number and spin. Calculated vibrations are r²SCAN+rVV10's harmonic ones, of the whole molecule and of the surface's light atoms that it engages. A small imaginary one counts as real, and any under 50 cm⁻¹ is raised to that. Estimated vibrations come from a rule of ours, which turns a gas's rigid motions into soft vibrations and is fitted to calculated ones, so their prefactors are only typical ones. On 919 calculated states, most of them outside that fit, it misses the free energy's thermal part by 12% on average (about 13-fold in a rate at 280 °C), and by far more with bulky ligands, so it's shifted to match a like calculated state where there is one. Every site is taken to cover 0.2 nm², to match the calculated one, to ignore its neighbours and to trap each molecule that strikes it while it's empty. Desorption follows from that by detailed balance. “At once” marks a constant over kT/h, about 10¹³ s⁻¹, where this theory fails and no spread is given. A reaction's rate is how fast an unreacted site is converted for good, if that were its only reaction. A product can fall back until its by-product leaves, or until a further step uses it up, which is assumed to take a second. Only the time that a site spends unreacted is counted, so a rate can exceed that step's. A reaction with no barrier, whose product lies below the bound molecule, is taken straight from the gas, with no wait as that molecule, so its rate is an upper limit. The rate includes the wait for a molecule, so it can't exceed the collisions, and methods that all reach that limit may still differ on the barrier. Tunnelling, other conformers and a weakly bound molecule's free gliding are left out, so the spread isn't the whole error. These are single steps on an ideal face, and not rates of growth.", "celsius": [150, 250, 350], "pressures_Pa": {"precursor": 10, "co-reactant": 100}}, "surfaces": {"oxidised Ru": {"is": "a disordered RuO₂ layer on Ru(0001), with 3.8 OH per nm² (a model of ruthenium's native oxide)", "note": "This is one patch of 1.6 nm², whose sites differ from each other and from other patches', and it has many forms of much the same energy. Its thickness and oxygen content were set, and not calculated. In r²SCAN+rVV10 some of its Ru have weak moments, which weren't checked against a measurement.", "work_function_eV": {"r²SCAN+rVV10": 5.54}}, "SiO₂": {"is": "amorphous SiO₂ with 4.1 OH per nm²", "note": "This is one patch of 1.5 nm² of one glass, whose sites differ from each other and from other patches'. It has strained small rings, and hollows about 5 Å deep.", "slab's_band_edges_from_the_vacuum_eV": {"r²SCAN+rVV10": {"highest_filled": -8.15, "lowest_empty": -1.93}, "HSE06-D3(BJ)": {"highest_filled": -9.09, "lowest_empty": -1.75}}}}, "precursor_on_the_clean_surfaces": {"oxidised Ru": {"cell": "1.57 nm², 132 atoms before the gas, 1×1 k-points and 540 eV", "doubts": ["Some of these results are doubtful; see the notes after them."], "whole_molecule": {"held_by": "2 bonds between its Mo and the face's O and 1 bond between its N and the face's Ru", "shortest_distances_Å": {"its Mo to the face's O": 2.01, "its N to the face's Ru": 2.09}, "its_most_stretched_bond": "Mo–N, by 15%", "bader_charge_of_the_bound_molecule_e": 1.19, "binding_energy_eV": {"r²SCAN+rVV10": -3.82, "rev-vdW-DF2": -3.18, "optB88-vdW": -3.5, "spread": "0.64 eV (17%)"}, "vibrations": "calculated", "desorption": {"log10_prefactor_per_second_at_250_C": 21.8, "log10_rate_constant_per_second": {"r²SCAN+rVV10": [-21.8, -13.4, -7.8], "rev-vdW-DF2": [-14.1, -7.2, -2.6], "optB88-vdW": [-17.9, -10.3, -5.2], "spread": [7.7, 6.2, 5.2]}}}, "fastest_reaction_by_r²SCAN+rVV10_at_250_C": {"equation": "O–H* + Mo(NMe₂)₄ → O–Mo(NMe₂)₃* + HNMe₂", "doubts": ["Some of these results are doubtful; see the notes after them."], "sort": "exchange of its NMe₂ with the face's O–H", "lengths_at_its_top_Å": {"O–H, parting": 1.1, "H–N, forming": 1.4, "Mo–O, forming": 1.96}, "barrier_eV": {"r²SCAN+rVV10": 0.15, "rev-vdW-DF2": -0.1, "optB88-vdW": -0.13, "spread": "0.28 eV (187%)"}, "top_eV": {"r²SCAN+rVV10": -3.67, "rev-vdW-DF2": -3.28, "optB88-vdW": -3.63, "spread": "0.39 eV (11%)"}, "reaction_energy_with_the_by_product_in_the_gas_eV": {"r²SCAN+rVV10": -3.67, "rev-vdW-DF2": -3.14, "optB88-vdW": -3.44, "spread": "0.53 eV (14%)"}, "the_same_with_the_product_settled_to_a_lower_form_which_the_rates_do_not_use_eV": {"r²SCAN+rVV10": -3.81, "rev-vdW-DF2": -3.43, "optB88-vdW": -3.7, "spread": "0.38 eV (10%)"}, "desorption_barrier_of_the_by_product_eV": {"r²SCAN+rVV10": 0.28, "rev-vdW-DF2": 0.43, "optB88-vdW": 0.51, "spread": "0.23 eV (82%)"}, "vibrations": "calculated", "log10_prefactor_per_second_at_250_C": 13.1, "notes_on_the_results": {"doubts": ["Another proposed path, which might be lower, came to nothing in DFT."]}}, "log10_rate_of_the_fastest_reaction_per_site_per_second": {"r²SCAN+rVV10": [4.2, 4.1, 4.1], "rev-vdW-DF2": [4.2, 4.1, 4.1], "optB88-vdW": [4.2, 4.1, 4.1], "spread": [0.0, 0.0, 0.0]}, "other_reactions": [{"equation": "Mo(NMe₂)₄ → C₈H₂₃MoN₄* + H*, by C–H scission", "doubts": ["Some of these results are doubtful; see the notes after them."], "r²SCAN+rVV10": {"top_eV": -3.09, "reaction_energy_eV": -3.46}, "notes_on_the_results": {"doubts": ["At 250 °C its product mostly falls back.", "Its reaction energy is that of a lower form of the product, to which no way was calculated."]}}], "notes_on_the_results": {"doubts": ["The face has rearranged under the bound molecule, in that 1 of its Ru–O bonds parted. The binding includes that, and no barrier to it was searched for.", "In r²SCAN+rVV10 the sizes of the face's moments grow by 3 μB in all under the bound molecule, and the binding includes that change."]}}, "SiO₂": {"cell": "1.45 nm², 101 atoms before the gas, 1×1 k-points and 540 eV", "whole_molecule": {"held_by": "2 hydrogen bonds between its N and the face's H", "shortest_distances_Å": {"its N to the face's H": 1.6}, "bader_charge_of_the_bound_molecule_e": 0.19, "binding_energy_eV": {"r²SCAN+rVV10": -1.38, "rev-vdW-DF2": -1.27, "optB88-vdW": -1.58, "HSE06-D3(BJ)": -1.42, "ωB97M-V": -1.3, "spread": "0.31 eV (22%)"}, "vibrations": "calculated", "desorption": {"log10_prefactor_per_second_at_250_C": 19.6, "log10_rate_constant_per_second": {"r²SCAN+rVV10": [4.1, 7.1, 9.1], "rev-vdW-DF2": [5.4, 8.1, 10.0], "optB88-vdW": [1.8, 5.2, 7.5], "HSE06-D3(BJ)": [3.7, 6.7, 8.8], "ωB97M-V": [5.1, 7.9, 9.8], "spread": [3.6, 2.9, 2.5]}}}, "fastest_reaction_by_r²SCAN+rVV10_at_250_C": {"equation": "O–H* + Mo(NMe₂)₄ → O–Mo(NMe₂)₃* + HNMe₂", "doubts": ["Some of these results are doubtful; see the notes after them."], "sort": "exchange of its NMe₂ with the face's O–H", "reaction_energy_with_the_by_product_in_the_gas_eV": {"r²SCAN+rVV10": -1.19, "rev-vdW-DF2": -1.06, "optB88-vdW": -1.35, "HSE06-D3(BJ)": -1.28, "ωB97M-V": -1.29, "spread": "0.29 eV (24%)"}, "desorption_barrier_of_the_by_product_eV": {"r²SCAN+rVV10": 0.58, "rev-vdW-DF2": 0.45, "optB88-vdW": 0.6, "HSE06-D3(BJ)": 0.39, "ωB97M-V": 0.6, "spread": "0.21 eV (36%)"}, "vibrations": "calculated", "notes_on_the_results": {"doubts": ["No barrier was found on the path to its product, so its rate is an upper limit."]}}, "log10_rate_of_the_fastest_reaction_per_site_per_second": {"r²SCAN+rVV10": [4.2, 4.1, 4.1], "rev-vdW-DF2": [4.2, 4.1, 4.1], "optB88-vdW": [4.2, 4.1, 4.1], "HSE06-D3(BJ)": [4.2, 4.1, 4.1], "ωB97M-V": [4.2, 4.1, 4.1], "spread": [0.0, 0.0, 0.0]}}}, "co_reactant_on_the_clean_surface": {"oxidised Ru": {"cell": "1.57 nm², 132 atoms before the gas, 1×1 k-points and 540 eV", "whole_molecule": {"held_by": "no bond or hydrogen bond, going by distances", "shortest_distances_Å": {"its H to the face's Ru": 1.98}, "its_most_stretched_bond": "H–H, by 6%", "bader_charge_of_the_bound_molecule_e": 0.08, "binding_energy_eV": {"r²SCAN+rVV10": -0.27, "rev-vdW-DF2": -0.15, "optB88-vdW": -0.15, "spread": "0.12 eV (44%)"}, "vibrations": "calculated", "desorption": {"log10_rate_constant_per_second": {"r²SCAN+rVV10": ["at once", "at once", "at once"], "rev-vdW-DF2": ["at once", "at once", "at once"], "optB88-vdW": ["at once", "at once", "at once"]}}}, "fastest_reaction_by_r²SCAN+rVV10_at_250_C": {"equation": "OH* + H₂ → H* + H₂O", "sort": "condensation of its H–H with the face's O–H group", "lengths_at_its_top_Å": {"H–H, parting": 0.86, "H–O, forming": 1.56, "Ru–H, forming": 1.87}, "barrier_eV": {"r²SCAN+rVV10": 0.54, "rev-vdW-DF2": 0.55, "optB88-vdW": 0.61, "spread": "0.07 eV (13%)"}, "top_eV": {"r²SCAN+rVV10": 0.27, "rev-vdW-DF2": 0.4, "optB88-vdW": 0.46, "spread": "0.19 eV (70%)"}, "reaction_energy_with_the_by_product_in_the_gas_eV": {"r²SCAN+rVV10": 0.39, "rev-vdW-DF2": 0.43, "optB88-vdW": 0.5, "spread": "0.11 eV (28%)"}, "desorption_barrier_of_the_by_product_eV": {"r²SCAN+rVV10": 1.27, "rev-vdW-DF2": 1.13, "optB88-vdW": 1.16, "spread": "0.14 eV (11%)"}, "vibrations": "calculated", "log10_prefactor_per_second_at_250_C": 12.2}, "log10_rate_of_the_fastest_reaction_per_site_per_second": {"r²SCAN+rVV10": [-0.8, 0.0, 0.5], "rev-vdW-DF2": [-2.4, -1.3, -0.6], "optB88-vdW": [-3.0, -1.8, -1.0], "spread": [2.2, 1.8, 1.5]}, "other_reactions": [{"equation": "H₂ → H* + H*", "r²SCAN+rVV10": {"top_eV": -0.2, "reaction_energy_eV": -0.72}, "notes_on_the_results": {"doubts": ["At 250 °C its product mostly falls back."]}}]}}, "co_reactant_on_what_the_precursor_leaves_at_250_C": {"oxidised Ru": {"the_fragment": "It's the product of O–H* + Mo(NMe₂)₄ → O–Mo(NMe₂)₃* + HNMe₂. The fragment is taken as given. By r²SCAN+rVV10 at 250 °C and 10 Pa it forms at 10^4.1 s⁻¹ for each site. That first reaction has doubts of its own. An atom that is called the face's may be the fragment's.", "cell": "1.57 nm², 159 atoms before the gas, 1×1 k-points and 540 eV", "whole_molecule": {"held_by": "no bond or hydrogen bond, going by distances", "shortest_distances_Å": {"its H to the face's Ru": 3.22}, "bader_charge_of_the_bound_molecule_e": 0.0, "binding_energy_eV": {"r²SCAN+rVV10": -0.09, "rev-vdW-DF2": -0.23, "optB88-vdW": -0.23, "spread": "0.14 eV"}, "vibrations": "calculated", "desorption": {"log10_prefactor_per_second_at_250_C": 12.5, "log10_rate_constant_per_second": {"r²SCAN+rVV10": [12.5, 12.5, 12.5], "rev-vdW-DF2": [10.8, 11.2, 11.4], "optB88-vdW": [10.8, 11.1, 11.4], "spread": [1.7, 1.4, 1.1]}}}, "fastest_reaction_by_r²SCAN+rVV10_at_250_C": {"equation": "Mo(NMe₂)₃* + H₂ → MoH(NMe₂)₂* + HNMe₂", "sort": "transfer of its hydrogen to the fragment's NMe₂", "lengths_at_its_top_Å": {"H–H, parting": 0.93, "H–N, forming": 1.4, "Mo–H, forming": 1.94}, "barrier_eV": {"r²SCAN+rVV10": 1.79, "rev-vdW-DF2": 2.18, "optB88-vdW": 2.17, "spread": "0.39 eV (22%)"}, "top_eV": {"r²SCAN+rVV10": 1.7, "rev-vdW-DF2": 1.95, "optB88-vdW": 1.94, "spread": "0.25 eV (15%)"}, "reaction_energy_with_the_by_product_in_the_gas_eV": {"r²SCAN+rVV10": 1.06, "rev-vdW-DF2": 1.05, "optB88-vdW": 1.21, "spread": "0.16 eV (15%)"}, "desorption_barrier_of_the_by_product_eV": {"r²SCAN+rVV10": 0.91, "rev-vdW-DF2": 0.78, "optB88-vdW": 0.96, "spread": "0.18 eV (20%)"}, "vibrations": "calculated", "log10_prefactor_per_second_at_250_C": 10.3}, "log10_rate_of_the_fastest_reaction_per_site_per_second": {"r²SCAN+rVV10": [-17.0, -13.1, -10.4], "rev-vdW-DF2": [-20.0, -15.4, -12.4], "optB88-vdW": [-19.9, -15.4, -12.3], "spread": [3.0, 2.3, 2.0]}}, "SiO₂": {"the_fragment": "It's the product of O–H* + Mo(NMe₂)₄ → O–Mo(NMe₂)₃* + HNMe₂. The fragment is taken as given. By r²SCAN+rVV10 at 250 °C and 10 Pa it forms at 10^4.1 s⁻¹ for each site. An atom that is called the face's may be the fragment's.", "cell": "1.45 nm², 128 atoms before the gas, 1×1 k-points and 540 eV", "doubts": ["Some of these results are doubtful; see the notes after them."], "whole_molecule": {"held_by": "2 bonds between its H and the face's Mo", "shortest_distances_Å": {"its H to the face's Mo": 1.76}, "its_most_stretched_bond": "H–H, by 23%", "bader_charge_of_the_bound_molecule_e": -0.16, "binding_energy_eV": {"r²SCAN+rVV10": -0.18, "rev-vdW-DF2": -0.11, "optB88-vdW": -0.09, "HSE06-D3(BJ)": 0.1, "ωB97M-V": 0.13, "spread": "0.31 eV (172%)"}, "vibrations": "calculated", "desorption": {"log10_rate_constant_per_second": {"r²SCAN+rVV10": ["at once", "at once", "at once"], "rev-vdW-DF2": ["at once", "at once", "at once"], "optB88-vdW": ["at once", "at once", "at once"], "HSE06-D3(BJ)": ["at once", "at once", "at once"], "ωB97M-V": ["at once", "at once", "at once"]}}}, "fastest_reaction_by_r²SCAN+rVV10_at_250_C": {"equation": "Mo(NMe₂)₃* + H₂ → MoH(NMe₂)₂* + HNMe₂", "sort": "transfer of its hydrogen to the fragment's NMe₂", "lengths_at_its_top_Å": {"H–H, parting": 1.09, "H–N, forming": 1.28, "Mo–H, forming": 1.83}, "barrier_eV": {"r²SCAN+rVV10": 1.02, "rev-vdW-DF2": 1.05, "optB88-vdW": 1.08, "HSE06-D3(BJ)": 0.81, "ωB97M-V": 0.79, "spread": "0.29 eV (28%)"}, "top_eV": {"r²SCAN+rVV10": 0.84, "rev-vdW-DF2": 0.93, "optB88-vdW": 0.99, "HSE06-D3(BJ)": 0.91, "ωB97M-V": 0.92, "spread": "0.15 eV (18%)"}, "reaction_energy_with_the_by_product_in_the_gas_eV": {"r²SCAN+rVV10": 0.84, "rev-vdW-DF2": 0.89, "optB88-vdW": 0.98, "HSE06-D3(BJ)": 0.77, "ωB97M-V": 0.74, "spread": "0.24 eV (29%)"}, "desorption_barrier_of_the_by_product_eV": {"r²SCAN+rVV10": 0.76, "rev-vdW-DF2": 0.66, "optB88-vdW": 0.7, "HSE06-D3(BJ)": 0.56, "ωB97M-V": 0.8, "spread": "0.24 eV (32%)"}, "vibrations": "calculated", "log10_prefactor_per_second_at_250_C": 13.8}, "log10_rate_of_the_fastest_reaction_per_site_per_second": {"r²SCAN+rVV10": [-6.8, -4.7, -3.3], "rev-vdW-DF2": [-8.0, -5.7, -4.2], "optB88-vdW": [-8.6, -6.2, -4.6], "HSE06-D3(BJ)": [-7.6, -5.4, -3.9], "ωB97M-V": [-7.8, -5.6, -4.1], "spread": [1.8, 1.5, 1.3]}, "notes_on_the_results": {"doubts": ["The bound molecule has a bond far longer than in the gas (H–H, by 23%), so it's only loosely called whole.", "D3's coefficients for Mo switch near these structures, by a step of about 0.09 eV for each such atom, so HSE06-D3(BJ)'s values are less sure."]}}}, "comparison": {"about": "These are calculated steps on ideal slabs, and no forecast of whether or where a film grows, even where the methods agree. A rule that we built on such steps called 22 of 50 published cases of selective deposition rightly (44%), where always saying “no selectivity” gets 25. What follows comes from the same states as the rates above. The precursor's uptake is how often an empty site gains it for at least a second. Where the bound molecule stays that long, every collision is assumed to count, less any that a calculated saddle before that state turns back. Otherwise it's the collisions times the chance of its likeliest reaction that leaves its central atom there. It has a range where a product can fall back or carry that atom off, or where the whole molecule, if it ignored its neighbours, would fill most sites but leaves within a second, as the further step that uses that state up takes a second or no time. Where r²SCAN+rVV10 has a by-product leave within that second, its calculated exit is the further step, and gives no range.", "log10_of_the_precursor's_uptake_on_oxidised Ru_over_that_on_SiO₂": {"r²SCAN+rVV10": [0.0, 0.0, 0.0], "rev-vdW-DF2": [0.0, 0.0, 0.0], "optB88-vdW": [0.0, 0.0, 0.0], "spread": [0.0, 0.0, 0.0]}, "at_250_C": "By r²SCAN+rVV10, on oxidised Ru the precursor binds by 3.8 eV and stays, and is assumed to be taken up at every collision, which is an upper limit, as any barrier on its way in is left out. On oxidised Ru the face has to rearrange to reach its bound state. On SiO₂ the precursor is taken up by reacting (O–H* + Mo(NMe₂)₄ → O–Mo(NMe₂)₃* + HNMe₂), at about 10^4 s⁻¹. On SiO₂ DFT didn't search for a barrier on the way to that path's start, so the rate may be too high. Its calculated uptake is within tenfold on the two by all 3 methods. It's over 1 s⁻¹ on both by all 3 methods."}, "run_times": {"about": "Measured hours of all the calculations that this pair draws on, most of which other records share. A card is a GPU.", "programs": ["dft", "dft", "PET-MAD-S 1.6.0", "PET-OMat-S 1.0.0", "dft-python", "dft-python", "simple-dftd3 1.7"], "r²SCAN+rVV10": {"core_hours": 3654.71, "card_hours": 0.82}, "rev-vdW-DF2": {"core_hours": 123.23}, "optB88-vdW": {"core_hours": 109.37}, "HSE06-D3(BJ)": {"core_hours": 20.15, "card_hours": 0.04}, "ωB97M-V": {"core_hours": 35.13, "card_hours": 0.09}, "searches, and other runs": {"core_hours": 1364.91, "card_hours": 0.11}}}